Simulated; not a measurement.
{"material": "Hf₃Ge₂ on c-BN(110)", "family": "contacts to nitride semiconductors", "design": {"semiconductor": "c-BN", "face": "(110)", "contact": "Hf3Ge2"}, "name": "Hf₃Ge₂ on c-BN(110)", "semiconductor": "c-BN", "semiconductor_face": "(110)", "contact": "Hf3Ge2", "contact_structure": "U₃Si₂ type", "contact_space_group": "P4/mbm", "spin": "none, so any magnetic order is left out", "terminating_element": null, "segregated_element": null, "method": "Periodic cells of alternating semiconductor and contact, each with two interfaces and its own orientation of the contact, which takes the strain. The learned potential PET-MAD chose each cell's endings and arrangement. Our DFT code then relaxed all but the semiconductor's middle in r²SCAN (PAW, 480 eV). A barrier joins r²SCAN's Fermi level to the bulk's HSE06 band edges through the electrostatic potential in that middle, with spin–orbit coupling in the valence edge. It and the interface energy are means of the cell's two interfaces. The interface energy is against the bulk semiconductor and the strained contact, whose strain energy is the learned potential's, at the chemical potentials given, which are in the middle of any range that is left free, and against the pure element for any added atoms. That with no reservoir has each cell at the potentials that favour it least, of those that the two crystals allow. A relaxation has settled once its forces are under 0.12 eV/Å and the next step promises under 0.03 eV, or once they are under 0.35 eV/Å and two steps have gained under 0.03 eV.", "check_against_measurements": {"summary": "This method failed its comparison with measurements on such contacts. Against published electron barriers of 13 contacts on GaN and AlN, it was 1.16 eV off (root mean square), though studies of n-type and p-type layers differ by more than that among themselves. Within one study, the difference between two contacts was 1.00 eV off, which is worse than the 0.42 eV of predicting none. AlGaN₂, BN, most compounds and interface energies are unchecked. That comparison came before the search was made to favour stoichiometric faces, and a rerun of most of its cases was still worse than predicting none. The calculated gaps of GaN and AlN are 3.15 and 5.61 eV, against a measured 3.43 (Liu et al., MRS Proceedings) and 6.02 (Physical Review B 82, 075208, 2010). So these values are this method's, and aren't known to be a real contact's.", "properties": {}}, "notes": ["every interface is clean and at 0 K; the search lets the outer 3 to 4 Å of each crystal mix, which for a reactive metal can take up most or all of the contact, as that may be only 11 Å thick", "the search is short and can miss the lowest arrangement, and the barriers have no image lowering or band bending", "the k-mesh is shifted to leave out the zone's centre, so states at a band's very edge aren't sampled; a negative barrier means that the Fermi level lies in the band, and its size is rough", "VASP supplied the band edges' small steps from the k-mesh to the true extrema, and the spin–orbit shift", "in choosing the cells, any more or less N than a stoichiometric face has was priced at whichever end of the semiconductor's range of chemical potentials favours it least"], "electron_barrier_eV": 3.07, "hole_barrier_eV": 2.71, "hse06_band_gap_eV": 5.78, "interface_energy_J_per_m2": 3.38, "interface_energy_with_no_reservoir_J_per_m2": 3.71, "values_are": "means over the cells", "cells_without_a_result": 0, "barrier_standard_error_eV": 0.19, "barrier_standard_error_is": "from the 0.27 eV by which such a contact's cells usually scatter", "chemical_potentials_against_the_elements_eV": {"B": -1.32, "N": -1.32, "Hf": -0.63, "Ge": -0.95}, "cells": [{"contact_face": "(100)", "contact_strains_percent": [3.5, 1.6], "area_angstrom2": 55.4, "formula": "B90Ge20Hf32N90", "electron_barrier_eV": 2.93, "hole_barrier_eV": 2.85, "interface_energy_J_per_m2": 3.46, "k_mesh": [4, 4, 1], "largest_force_eV_per_angstrom": 0.246, "relaxation_settled": true, "thickest_mixed_layer_angstrom": 0.0, "contact_atoms": 52, "contact_atoms_over_3.6_angstrom_from_the_semiconductors": 40, "structure_from_the_learned_potential": {"lattice_angstrom": [[0.0, 7.227, 0.0], [-7.665, 0.0, 0.0], [1.273, 3.62, 38.338]], "species": ["Ge", "Ge", "Hf", "Hf", "Ge", "Ge", "Hf", "Hf", "Hf", "Hf", "B", "N", "B", "N", "N", "N", "N", "N", "B", "B", "B", "B", "B", "B", "B", "N", "N", "N", "N", "N", "B", "N", "B", "B", "N", "B", "N", "B", "N", "N", "B", "B", "B", "N", "N", "B", "B", "N", "B", "N", "N", "B", "N", "B", "N", "N", "B", "B", "N", "N", "N", "N", "N", "N", "B", "B", "B", "B", "B", "B", "N", "N", "N", "N", "N", "N", "B", "B", "B", "B", "B", "B", "N", "N", "N", "N", "N", "N", "B", "B", "B", "B", "B", "B", "N", "N", "N", "N", "N", "N", "B", "B", "B", "B", "B", "B", "N", "N", "N", "N", "N", "N", "B", "B", "B", "B", "B", "B", "N", "N", "N", "N", "N", "N", "B", "B", "B", "B", "B", "B", "N", "N", "B", "B", "B", "B", "N", "N", "N", "N", "B", "B", "B", "B", "N", "N", "N", "N", "N", "B", "N", "B", "B", "B", "B", "N", "N", "B", "B", "B", "B", "B", "N", "N", "N", "N", "B", "B", "N", "B", "N", "N", "N", "N", "N", "B", "B", "B", "B", "B", "B", "B", "N", "N", "N", "N", "N", "N", "B", "B", "Hf", "Hf", "Hf", "Hf", "Ge", "Ge", "Hf", "Hf", "Ge", "Ge", "Hf", "Hf", "Ge", "Ge", "Hf", "Hf", "Hf", "Hf", "Ge", "Ge", "Hf", "Hf", "Ge", "Ge", "Hf", "Hf", "Hf", "Hf", "Ge", "Ge", "Hf", "Hf", "Ge", "Ge", "Hf", "Hf", "Hf", "Hf", "Ge", "Ge", "Hf", "Hf"], "cartesian_positions_angstrom": [[-1.782, 6.497, -12.298], [-5.871, 6.495, -12.298], [-3.83, 4.224, -12.314], [-7.663, 4.176, -12.132], [-2.05, 2.773, -10.679], [-5.603, 2.769, -10.68], [-3.829, 0.558, -10.571], [-7.661, 0.849, -10.36], [-2.184, 5.333, -9.943], [-5.471, 5.329, -9.94], [-5.121, 0.087, -8.332], [-3.836, 0.906, -8.345], [-2.55, 0.088, -8.33], [-1.227, 0.857, -8.31], [-6.441, 0.861, -8.315], [-3.834, 4.495, -8.31], [-6.399, 4.488, -8.203], [-1.272, 4.486, -8.204], [-2.554, 3.683, -8.159], [-5.116, 3.686, -8.16], [-7.664, 0.021, -8.149], [-7.667, 3.797, -8.03], [-3.834, 1.79, -7.078], [-1.27, 1.789, -7.063], [-6.399, 1.787, -7.066], [-2.557, 2.673, -7.06], [-5.113, 2.674, -7.063], [-0.002, 2.694, -7.053], [-2.552, 6.315, -7.038], [-5.11, 6.313, -7.04], [-3.831, 5.439, -7.01], [-7.664, 6.286, -6.974], [-6.376, 5.436, -6.958], [-1.286, 5.43, -6.955], [-3.837, 0.898, -5.77], [-2.559, 0.012, -5.752], [-1.274, 0.899, -5.758], [-5.109, 0.01, -5.755], [-6.393, 0.9, -5.757], [-3.829, 4.502, -5.75], [-5.103, 3.607, -5.728], [-2.56, 3.6, -5.723], [-7.665, 0.004, -5.714], [-1.287, 4.503, -5.71], [-6.38, 4.508, -5.715], [-7.664, 3.615, -5.698], [-3.835, 1.795, -4.475], [-5.109, 2.701, -4.483], [-1.279, 1.795, -4.469], [-2.557, 2.693, -4.478], [-2.558, 6.318, -4.483], [-6.384, 1.798, -4.468], [-5.106, 6.32, -4.485], [-3.832, 5.416, -4.465], [-7.667, 2.696, -4.473], [-7.667, 6.323, -4.462], [-1.278, 5.423, -4.443], [-6.386, 5.426, -4.444], [-1.278, 4.517, -3.194], [-1.278, 0.903, -3.194], [-6.387, 4.517, -3.194], [-6.387, 0.903, -3.194], [-3.832, 4.517, -3.194], [-3.832, 0.903, -3.194], [0.0, 0.0, -3.194], [0.0, 3.613, -3.194], [-5.11, 0.0, -3.194], [-5.11, 3.613, -3.194], [-2.555, 0.0, -3.194], [-2.555, 3.613, -3.194], [0.0, 6.323, -1.916], [0.0, 2.71, -1.916], [-5.11, 6.323, -1.916], [-5.11, 2.71, -1.916], [-2.555, 6.323, -1.916], [-2.555, 2.71, -1.916], [-6.387, 1.807, -1.916], [-6.387, 5.42, -1.916], [-3.832, 1.807, -1.916], [-3.832, 5.42, -1.916], [-1.278, 1.807, -1.916], [-1.278, 5.42, -1.916], [-6.387, 0.903, -0.639], [-6.387, 4.517, -0.639], [-3.832, 0.903, -0.639], [-3.832, 4.517, -0.639], [-1.278, 0.903, -0.639], [-1.278, 4.517, -0.639], [-5.11, 3.613, -0.639], [-5.11, 7.227, -0.639], [-2.555, 3.613, -0.639], [-2.555, 7.227, -0.639], [0.0, 3.613, -0.639], [0.0, 7.227, -0.639], [-5.11, 2.71, 0.639], [-5.11, 6.323, 0.639], [-2.555, 2.71, 0.639], [-2.555, 6.323, 0.639], [-7.665, 2.71, 0.639], [-7.665, 6.323, 0.639], [-3.832, 5.42, 0.639], [-3.832, 1.807, 0.639], [-1.278, 5.42, 0.639], [-1.278, 1.807, 0.639], [-6.387, 5.42, 0.639], [-6.387, 1.807, 0.639], [-3.832, 4.517, 1.916], [-3.832, 0.903, 1.916], [-1.278, 4.517, 1.916], [-1.278, 0.903, 1.916], [-6.387, 4.517, 1.916], [-6.387, 0.903, 1.916], [-2.555, 0.0, 1.916], [-2.555, 3.613, 1.916], [0.0, 0.0, 1.916], [0.0, 3.613, 1.916], [-5.11, 0.0, 1.916], [-5.11, 3.613, 1.916], [-2.555, 6.323, 3.194], [-2.555, 2.71, 3.194], [0.0, 6.323, 3.194], [0.0, 2.71, 3.194], [-5.11, 6.323, 3.194], [-5.11, 2.71, 3.194], [-1.278, 1.807, 3.194], [-1.278, 5.42, 3.194], [-6.387, 1.807, 3.194], [-6.387, 5.42, 3.194], [-3.832, 1.807, 3.194], [-3.832, 5.42, 3.194], [-1.272, 4.508, 4.463], [-3.84, 4.506, 4.468], [-5.117, 3.607, 4.463], [-2.553, 3.611, 4.463], [-7.66, 3.607, 4.467], [-2.556, 0.003, 4.462], [-6.388, 4.512, 4.474], [-3.838, 0.902, 4.479], [-1.276, 0.9, 4.475], [-6.388, 0.9, 4.484], [-5.11, -0.005, 4.473], [-7.665, -0.003, 4.468], [-1.272, 5.409, 5.723], [-3.839, 5.415, 5.725], [-2.554, 6.308, 5.723], [-2.555, 2.698, 5.749], [-7.664, 2.698, 5.754], [-5.114, 2.7, 5.752], [-7.668, 6.317, 5.749], [-6.39, 5.414, 5.745], [-5.114, 6.315, 5.754], [-1.275, 1.796, 5.749], [-3.835, 1.8, 5.753], [-6.387, 1.796, 5.765], [-2.557, 3.621, 6.975], [-1.271, 4.506, 6.994], [-3.84, 4.51, 6.996], [-2.553, -0.006, 6.986], [-7.659, 3.608, 7.004], [-5.11, 3.605, 7.005], [-7.661, 0.001, 7.028], [-5.117, 0.005, 7.027], [-1.279, 0.898, 7.034], [-6.384, 4.504, 7.028], [-3.831, 0.896, 7.035], [-6.392, 0.898, 7.053], [-3.845, 5.428, 8.23], [-1.268, 5.429, 8.226], [-2.557, 6.276, 8.258], [-6.392, 5.429, 8.286], [-0.002, 6.307, 8.319], [-5.113, 6.306, 8.318], [-2.56, 2.689, 8.331], [-7.665, 2.673, 8.351], [-5.113, 2.664, 8.341], [-1.291, 1.784, 8.338], [-3.825, 1.788, 8.332], [-6.389, 1.779, 8.363], [-2.554, 3.794, 9.305], [-2.551, 0.026, 9.419], [-5.109, 3.663, 9.449], [-0.001, 3.671, 9.459], [-3.831, 4.476, 9.471], [-1.28, 4.481, 9.471], [-6.385, 4.483, 9.581], [-1.328, 0.863, 9.584], [-3.782, 0.858, 9.575], [-6.396, 0.891, 9.622], [-0.018, 0.081, 9.614], [-5.105, 0.086, 9.615], [-4.738, 5.329, 11.218], [-0.372, 5.329, 11.218], [-2.562, 0.851, 11.632], [-6.391, 0.551, 11.847], [-0.492, 2.766, 11.953], [-4.622, 2.771, 11.954], [-2.558, 4.167, 13.399], [-6.391, 4.23, 13.588], [-0.771, 6.501, 13.569], [-4.343, 6.498, 13.572], [-4.43, 1.84, 14.518], [-0.69, 1.84, 14.518], [-4.438, 4.51, 15.504], [-0.677, 4.51, 15.504], [-2.558, 6.678, 15.775], [-6.391, 6.699, 15.725], [-2.557, 3.043, 16.863], [-6.39, 3.05, 16.84], [-4.484, 0.894, 17.132], [-0.63, 0.894, 17.132], [-4.481, 5.458, 18.061], [-0.632, 5.459, 18.061], [-4.475, 2.792, 18.967], [-0.636, 2.793, 18.967], [-2.557, 0.624, 19.26], [-6.389, 0.627, 19.263], [-2.556, 4.238, 20.345], [-6.389, 4.235, 20.348], [-4.469, 6.408, 20.64], [-0.642, 6.408, 20.64], [-4.467, 1.849, 21.548], [-0.652, 1.849, 21.547], [-4.461, 4.509, 22.474], [-0.651, 4.51, 22.474], [-2.557, 6.665, 22.769], [-6.388, 6.658, 22.744], [-2.556, 3.086, 23.886], [-6.389, 3.066, 23.834], [-4.507, 0.898, 24.102], [-0.605, 0.897, 24.101], [-4.522, 5.455, 25.089], [-0.59, 5.456, 25.09]]}, "structure_relaxed_in_r2scan": {"lattice_angstrom": [[0.0, 7.227, 0.0], [-7.665, 0.0, 0.0], [1.277, 3.61, 38.384]], "species": ["Ge", "Ge", "Hf", "Hf", "Ge", "Ge", "Hf", "Hf", "Hf", "Hf", "B", "N", "B", "N", "N", "N", "N", "N", "B", "B", "B", "B", "B", "B", "B", "N", "N", "N", "N", "N", "B", "N", "B", "B", "N", "B", "N", "B", "N", "N", "B", "B", "B", "N", "N", "B", "B", "N", "B", "N", "N", "B", "N", "B", "N", "N", "B", "B", "N", "N", "N", "N", "N", "N", "B", "B", "B", "B", "B", "B", "N", "N", "N", "N", "N", "N", "B", "B", "B", "B", "B", "B", "N", "N", "N", "N", "N", "N", "B", "B", "B", "B", "B", "B", "N", "N", "N", "N", "N", "N", "B", "B", "B", "B", "B", "B", "N", "N", "N", "N", "N", "N", "B", "B", "B", "B", "B", "B", "N", "N", "N", "N", "N", "N", "B", "B", "B", "B", "B", "B", "N", "N", "B", "B", "B", "B", "N", "N", "N", "N", "B", "B", "B", "B", "N", "N", "N", "N", "N", "B", "N", "B", "B", "B", "B", "N", "N", "B", "B", "B", "B", "B", "N", "N", "N", "N", "B", "B", "N", "B", "N", "N", "N", "N", "N", "B", "B", "B", "B", "B", "B", "B", "N", "N", "N", "N", "N", "N", "B", "B", "Hf", "Hf", "Hf", "Hf", "Ge", "Ge", "Hf", "Hf", "Ge", "Ge", "Hf", "Hf", "Ge", "Ge", "Hf", "Hf", "Hf", "Hf", "Ge", "Ge", "Hf", "Hf", "Ge", "Ge", "Hf", "Hf", "Hf", "Hf", "Ge", "Ge", "Hf", "Hf", "Ge", "Ge", "Hf", "Hf", "Hf", "Hf", "Ge", "Ge", "Hf", "Hf"], "cartesian_positions_angstrom": [[-1.842, 6.635, -12.314], [-5.823, 6.635, -12.314], [-3.833, 4.435, -12.196], [-7.665, 4.334, -12.146], [-2.077, 2.94, -10.672], [-5.589, 2.94, -10.671], [-3.832, 0.643, -10.521], [-7.666, 1.114, -10.35], [-1.873, 5.553, -9.885], [-5.794, 5.554, -9.885], [-5.092, 0.103, -8.352], [-3.832, 0.942, -8.318], [-2.573, 0.103, -8.351], [-1.224, 0.856, -8.32], [-6.44, 0.856, -8.322], [-3.832, 4.493, -8.298], [-6.398, 4.487, -8.169], [-1.266, 4.486, -8.169], [-2.56, 3.694, -8.208], [-5.105, 3.694, -8.208], [-7.664, 0.012, -8.171], [-7.664, 3.77, -8.059], [-3.832, 1.812, -7.079], [-1.27, 1.786, -7.073], [-6.394, 1.788, -7.076], [-2.548, 2.682, -7.069], [-5.115, 2.683, -7.068], [-0.0, 2.683, -7.042], [-2.565, 6.32, -7.042], [-5.102, 6.321, -7.044], [-3.834, 5.431, -7.051], [-7.665, 6.299, -6.977], [-6.376, 5.44, -6.966], [-1.289, 5.442, -6.969], [-3.836, 0.904, -5.758], [-2.563, 0.007, -5.765], [-1.276, 0.9, -5.754], [-5.107, 0.005, -5.765], [-6.387, 0.907, -5.755], [-3.829, 4.507, -5.751], [-5.103, 3.606, -5.747], [-2.559, 3.602, -5.744], [-7.662, 0.007, -5.724], [-1.288, 4.512, -5.717], [-6.382, 4.507, -5.716], [-7.669, 3.619, -5.712], [-3.834, 1.804, -4.481], [-5.111, 2.705, -4.476], [-1.281, 1.8, -4.478], [-2.555, 2.702, -4.473], [-2.559, 6.324, -4.473], [-6.384, 1.802, -4.477], [-5.107, 6.323, -4.471], [-3.833, 5.417, -4.476], [-7.666, 2.703, -4.469], [-7.665, 6.32, -4.456], [-1.285, 5.42, -4.458], [-6.381, 5.42, -4.459], [-1.278, 4.517, -3.194], [-1.278, 0.903, -3.194], [-6.387, 4.517, -3.194], [-6.387, 0.903, -3.194], [-3.832, 4.517, -3.194], [-3.832, 0.903, -3.194], [0.0, 0.0, -3.194], [0.0, 3.613, -3.194], [-5.11, 0.0, -3.194], [-5.11, 3.613, -3.194], [-2.555, 0.0, -3.194], [-2.555, 3.613, -3.194], [0.0, 6.323, -1.916], [0.0, 2.71, -1.916], [-5.11, 6.323, -1.916], [-5.11, 2.71, -1.916], [-2.555, 6.323, -1.916], [-2.555, 2.71, -1.916], [-6.387, 1.807, -1.916], [-6.387, 5.42, -1.916], [-3.832, 1.807, -1.916], [-3.832, 5.42, -1.916], [-1.278, 1.807, -1.916], [-1.278, 5.42, -1.916], [-6.387, 0.903, -0.639], [-6.387, 4.517, -0.639], [-3.832, 0.903, -0.639], [-3.832, 4.517, -0.639], [-1.278, 0.903, -0.639], [-1.278, 4.517, -0.639], [-5.11, 3.613, -0.639], [-5.11, 7.227, -0.639], [-2.555, 3.613, -0.639], [-2.555, 7.227, -0.639], [0.0, 3.613, -0.639], [0.0, 7.227, -0.639], [-5.11, 2.71, 0.639], [-5.11, 6.323, 0.639], [-2.555, 2.71, 0.639], [-2.555, 6.323, 0.639], [-7.665, 2.71, 0.639], [-7.665, 6.323, 0.639], [-3.832, 5.42, 0.639], [-3.832, 1.807, 0.639], [-1.278, 5.42, 0.639], [-1.278, 1.807, 0.639], [-6.387, 5.42, 0.639], [-6.387, 1.807, 0.639], [-3.832, 4.517, 1.916], [-3.832, 0.903, 1.916], [-1.278, 4.517, 1.916], [-1.278, 0.903, 1.916], [-6.387, 4.517, 1.916], [-6.387, 0.903, 1.916], [-2.555, 0.0, 1.916], [-2.555, 3.613, 1.916], [0.0, 0.0, 1.916], [0.0, 3.613, 1.916], [-5.11, 0.0, 1.916], [-5.11, 3.613, 1.916], [-2.555, 6.323, 3.194], [-2.555, 2.71, 3.194], [0.0, 6.323, 3.194], [0.0, 2.71, 3.194], [-5.11, 6.323, 3.194], [-5.11, 2.71, 3.194], [-1.278, 1.807, 3.194], [-1.278, 5.42, 3.194], [-6.387, 1.807, 3.194], [-6.387, 5.42, 3.194], [-3.832, 1.807, 3.194], [-3.832, 5.42, 3.194], [-1.279, 4.515, 4.462], [-3.833, 4.518, 4.463], [-5.112, 3.616, 4.468], [-2.557, 3.613, 4.463], [-7.664, 3.615, 4.467], [-2.555, 0.004, 4.465], [-6.388, 4.517, 4.472], [-3.834, 0.906, 4.473], [-1.276, 0.907, 4.473], [-6.389, 0.904, 4.473], [-5.113, 0.002, 4.474], [-7.664, 0.001, 4.474], [-1.276, 5.427, 5.726], [-3.836, 5.424, 5.731], [-2.558, 6.331, 5.736], [-2.555, 2.704, 5.744], [-7.664, 2.71, 5.75], [-5.114, 2.711, 5.751], [-7.663, 6.325, 5.752], [-6.387, 5.421, 5.752], [-5.112, 6.326, 5.753], [-1.272, 1.805, 5.756], [-3.84, 1.806, 5.755], [-6.388, 1.806, 5.756], [-2.556, 3.621, 6.986], [-1.275, 4.519, 6.986], [-3.839, 4.515, 6.99], [-2.555, 0.014, 7.005], [-7.666, 3.613, 7.018], [-5.116, 3.614, 7.019], [-7.659, 0.012, 7.042], [-5.119, 0.016, 7.042], [-1.278, 0.91, 7.036], [-6.392, 4.513, 7.028], [-3.833, 0.91, 7.035], [-6.39, 0.915, 7.037], [-3.845, 5.445, 8.244], [-1.266, 5.445, 8.244], [-2.556, 6.302, 8.254], [-6.387, 5.439, 8.328], [0.008, 6.327, 8.32], [-5.117, 6.329, 8.319], [-2.554, 2.686, 8.318], [-7.663, 2.692, 8.34], [-5.109, 2.69, 8.339], [-1.278, 1.796, 8.354], [-3.829, 1.795, 8.354], [-6.387, 1.813, 8.363], [-2.554, 3.772, 9.337], [-2.551, 0.014, 9.448], [-5.115, 3.697, 9.483], [0.004, 3.698, 9.484], [-3.82, 4.49, 9.445], [-1.29, 4.491, 9.446], [-6.387, 4.498, 9.573], [-1.328, 0.86, 9.597], [-3.778, 0.856, 9.595], [-6.387, 0.943, 9.6], [0.019, 0.104, 9.632], [-5.128, 0.105, 9.632], [-4.432, 5.551, 11.162], [-0.68, 5.553, 11.163], [-2.555, 1.115, 11.624], [-6.388, 0.642, 11.802], [-0.478, 2.939, 11.948], [-4.632, 2.939, 11.948], [-2.555, 4.332, 13.423], [-6.388, 4.433, 13.474], [-0.714, 6.633, 13.592], [-4.396, 6.632, 13.592], [-4.416, 2.005, 14.533], [-0.695, 2.006, 14.533], [-4.475, 4.662, 15.502], [-0.636, 4.662, 15.502], [-2.556, 6.834, 15.756], [-6.388, 6.839, 15.728], [-2.556, 3.195, 16.85], [-6.388, 3.176, 16.861], [-4.479, 1.026, 17.15], [-0.632, 1.026, 17.15], [-4.505, 5.604, 18.083], [-0.606, 5.604, 18.083], [-4.472, 2.953, 18.989], [-0.639, 2.953, 18.989], [-2.556, 0.784, 19.284], [-6.388, 0.778, 19.288], [-2.556, 4.391, 20.372], [-6.388, 4.398, 20.377], [-4.472, 6.566, 20.672], [-0.64, 6.566, 20.672], [-4.439, 1.99, 21.578], [-0.672, 1.99, 21.578], [-4.464, 4.639, 22.511], [-0.647, 4.639, 22.511], [-2.556, 6.789, 22.8], [-6.388, 6.807, 22.812], [-2.556, 3.225, 23.934], [-6.388, 3.22, 23.906], [-4.468, 1.048, 24.159], [-0.643, 1.048, 24.159], [-4.525, 5.618, 25.127], [-0.586, 5.618, 25.127]]}}, {"contact_face": "(101)", "contact_strains_percent": [1.6, -4.5], "area_angstrom2": 55.4, "formula": "B88Ge14Hf22N90", "electron_barrier_eV": 3.21, "hole_barrier_eV": 2.57, "interface_energy_J_per_m2": 3.3, "k_mesh": [4, 4, 1], "largest_force_eV_per_angstrom": 0.237, "relaxation_settled": true, "thickest_mixed_layer_angstrom": 0.0, "contact_atoms": 36, "contact_atoms_over_3.6_angstrom_from_the_semiconductors": 20, "structure_from_the_learned_potential": {"lattice_angstrom": [[0.0, 7.227, 0.0], [-7.665, 0.0, 0.0], [3.163, 0.009, 31.891]], "species": ["Ge", "Hf", "Hf", "Ge", "Hf", "Ge", "Hf", "Hf", "Ge", "Hf", "N", "N", "N", "N", "N", "N", "B", "B", "B", "B", "B", "N", "B", "B", "B", "N", "N", "N", "N", "B", "B", "N", "B", "B", "N", "N", "N", "B", "N", "B", "B", "B", "B", "N", "N", "B", "B", "N", "B", "N", "N", "B", "N", "N", "N", "B", "B", "N", "N", "N", "N", "N", "N", "B", "B", "B", "B", "B", "B", "N", "N", "N", "N", "N", "N", "B", "B", "B", "B", "B", "B", "N", "N", "N", "N", "N", "N", "B", "B", "B", "B", "B", "B", "N", "N", "N", "N", "N", "N", "B", "B", "B", "B", "B", "B", "N", "N", "N", "N", "N", "N", "B", "B", "B", "B", "B", "B", "N", "N", "N", "N", "N", "N", "B", "B", "B", "B", "B", "B", "B", "B", "B", "N", "N", "N", "B", "B", "N", "B", "N", "N", "N", "N", "B", "B", "B", "N", "N", "N", "N", "B", "B", "B", "B", "B", "N", "B", "B", "N", "N", "B", "N", "B", "N", "N", "N", "B", "B", "B", "N", "N", "N", "B", "N", "B", "B", "N", "B", "B", "B", "B", "B", "N", "N", "N", "N", "N", "N", "Hf", "Ge", "Hf", "Hf", "Ge", "Hf", "Ge", "Hf", "Hf", "Ge", "Hf", "Ge", "Hf", "Hf", "Ge", "Hf", "Ge", "Hf", "Hf", "Ge", "Hf", "Ge", "Hf", "Hf", "Ge", "Hf"], "cartesian_positions_angstrom": [[-5.232, 3.726, -12.42], [-1.102, 0.407, -12.257], [-0.214, 4.118, -11.818], [-3.746, 0.145, -11.607], [-2.904, 2.855, -11.366], [-2.224, 5.548, -10.703], [-5.661, 1.61, -10.301], [-4.912, 5.065, -10.141], [-0.796, 1.953, -9.986], [-7.627, 6.574, -9.155], [-6.301, 0.921, -8.346], [-1.325, 0.891, -8.35], [-3.858, 0.854, -8.352], [-6.396, 4.518, -8.316], [-3.851, 4.496, -8.262], [-1.248, 4.551, -8.247], [-5.115, 0.08, -8.196], [-5.115, 3.657, -8.207], [-0.014, 3.723, -8.184], [-2.588, 0.193, -8.141], [-2.539, 3.836, -8.104], [-2.547, 2.72, -7.084], [-6.401, 1.777, -7.068], [-1.259, 1.788, -7.062], [-3.841, 1.816, -7.068], [-7.666, 2.693, -7.061], [-5.125, 2.684, -7.038], [-2.554, 6.339, -7.045], [-5.118, 6.304, -7.022], [-3.845, 5.442, -7.014], [-6.39, 5.403, -6.97], [-7.651, 6.249, -6.956], [-1.256, 5.431, -6.958], [-7.66, -0.008, -5.764], [-1.279, 0.897, -5.767], [-6.389, 0.896, -5.761], [-3.828, 0.912, -5.753], [-5.11, 0.008, -5.74], [-3.829, 4.522, -5.742], [-2.561, 3.616, -5.717], [-2.553, 0.016, -5.73], [-5.104, 3.598, -5.723], [-7.666, 3.606, -5.724], [-6.378, 4.486, -5.728], [-1.292, 4.496, -5.718], [-1.274, 1.804, -4.477], [-6.388, 1.804, -4.475], [-5.109, 6.326, -4.475], [-3.834, 1.807, -4.463], [-2.56, 2.7, -4.481], [-5.106, 2.7, -4.467], [-3.825, 5.428, -4.459], [-2.551, 6.334, -4.476], [-0.0, 2.702, -4.481], [-0.001, 6.328, -4.471], [-6.391, 5.422, -4.457], [-1.274, 5.425, -4.456], [-1.278, 4.517, -3.194], [-1.278, 0.903, -3.194], [-6.387, 4.517, -3.194], [-6.387, 0.903, -3.194], [-3.832, 4.517, -3.194], [-3.832, 0.903, -3.194], [0.0, 0.0, -3.194], [0.0, 3.613, -3.194], [-5.11, 0.0, -3.194], [-5.11, 3.613, -3.194], [-2.555, 0.0, -3.194], [-2.555, 3.613, -3.194], [0.0, 6.323, -1.916], [0.0, 2.71, -1.916], [-5.11, 6.323, -1.916], [-5.11, 2.71, -1.916], [-2.555, 6.323, -1.916], [-2.555, 2.71, -1.916], [-6.387, 1.807, -1.916], [-6.387, 5.42, -1.916], [-3.832, 1.807, -1.916], [-3.832, 5.42, -1.916], [-1.278, 1.807, -1.916], [-1.278, 5.42, -1.916], [-6.387, 0.903, -0.639], [-6.387, 4.517, -0.639], [-3.832, 0.903, -0.639], [-3.832, 4.517, -0.639], [-1.278, 0.903, -0.639], [-1.278, 4.517, -0.639], [-5.11, 3.613, -0.639], [-5.11, 7.227, -0.639], [-2.555, 3.613, -0.639], [-2.555, 7.227, -0.639], [0.0, 3.613, -0.639], [0.0, 7.227, -0.639], [-5.11, 2.71, 0.639], [-5.11, 6.323, 0.639], [-2.555, 2.71, 0.639], [-2.555, 6.323, 0.639], [-7.665, 2.71, 0.639], [-7.665, 6.323, 0.639], [-3.832, 5.42, 0.639], [-3.832, 1.807, 0.639], [-1.278, 5.42, 0.639], [-1.278, 1.807, 0.639], [-6.387, 5.42, 0.639], [-6.387, 1.807, 0.639], [-3.832, 4.517, 1.916], [-3.832, 0.903, 1.916], [-1.278, 4.517, 1.916], [-1.278, 0.903, 1.916], [-6.387, 4.517, 1.916], [-6.387, 0.903, 1.916], [-2.555, 0.0, 1.916], [-2.555, 3.613, 1.916], [0.0, 0.0, 1.916], [0.0, 3.613, 1.916], [-5.11, 0.0, 1.916], [-5.11, 3.613, 1.916], [-2.555, 6.323, 3.194], [-2.555, 2.71, 3.194], [0.0, 6.323, 3.194], [0.0, 2.71, 3.194], [-5.11, 6.323, 3.194], [-5.11, 2.71, 3.194], [-1.278, 1.807, 3.194], [-1.278, 5.42, 3.194], [-6.387, 1.807, 3.194], [-6.387, 5.42, 3.194], [-3.832, 1.807, 3.194], [-3.832, 5.42, 3.194], [-7.666, 3.606, 4.468], [-7.659, -0.005, 4.461], [-2.554, -0.005, 4.464], [-3.829, 0.894, 4.464], [-6.382, 0.894, 4.475], [-1.274, 0.892, 4.468], [-5.113, 3.61, 4.464], [-2.552, 3.608, 4.467], [-6.394, 4.506, 4.474], [-5.102, -0.005, 4.46], [-3.834, 4.505, 4.477], [-1.275, 4.508, 4.475], [-2.551, 2.712, 5.74], [-7.664, 2.708, 5.75], [-1.278, 1.803, 5.728], [-6.384, 1.804, 5.742], [-3.825, 1.797, 5.733], [-7.66, 6.316, 5.746], [-2.548, 6.315, 5.747], [-5.107, 2.71, 5.746], [-5.114, 6.314, 5.737], [-6.384, 5.415, 5.743], [-1.276, 5.41, 5.753], [-3.828, 5.415, 5.75], [-7.661, 0.0, 6.994], [-7.662, 3.634, 7.0], [-1.265, 0.884, 6.991], [-2.556, -0.011, 7.005], [-5.112, -0.013, 6.995], [-6.39, 0.898, 7.017], [-3.844, 0.875, 7.013], [-5.105, 3.626, 7.003], [-6.387, 4.526, 7.032], [-2.556, 3.605, 7.044], [-1.274, 4.519, 7.048], [-3.83, 4.512, 7.037], [-2.566, 2.635, 8.236], [-1.298, 1.816, 8.227], [-3.823, 1.796, 8.238], [-6.374, 1.817, 8.275], [-5.104, 2.684, 8.284], [-5.098, 6.295, 8.312], [-7.658, 2.714, 8.31], [-1.291, 5.4, 8.343], [-2.555, 6.293, 8.344], [-6.38, 5.43, 8.33], [-3.82, 5.386, 8.342], [-0.005, 6.324, 8.362], [-0.008, 0.216, 9.384], [-7.628, 3.795, 9.4], [-5.095, 0.05, 9.476], [-2.537, 0.101, 9.468], [-5.114, 3.695, 9.451], [-1.301, 0.931, 9.512], [-6.363, 0.884, 9.524], [-3.812, 0.911, 9.574], [-1.22, 4.496, 9.619], [-3.923, 4.521, 9.616], [-6.367, 4.467, 9.605], [-2.58, 2.954, 10.429], [-1.737, 5.577, 11.238], [-5.304, 1.448, 11.408], [-4.541, 5.251, 11.57], [-0.32, 1.94, 11.974], [-7.307, 6.475, 12.636], [-6.456, 3.768, 12.86], [-2.334, 0.51, 13.08], [-1.439, 4.028, 13.518], [-4.976, 0.124, 13.694], [-4.2, 2.832, 14.039], [-3.438, 5.498, 14.48], [-6.968, 1.666, 14.692], [-6.062, 5.208, 15.211], [-1.973, 1.915, 15.329], [-1.174, 6.46, 15.683], [-0.433, 3.79, 16.188], [-3.954, 0.432, 16.34], [-3.087, 4.043, 16.818], [-6.609, 0.176, 16.964], [-5.869, 2.846, 17.467], [-5.067, 5.529, 17.823], [-0.978, 1.6, 17.943], [-0.073, 5.275, 18.461], [-3.605, 1.887, 18.676], [-2.842, 6.443, 19.109]]}, "structure_relaxed_in_r2scan": {"lattice_angstrom": [[0.0, 7.227, 0.0], [-7.665, 0.0, 0.0], [3.124, -0.009, 31.81]], "species": ["Ge", "Hf", "Hf", "Ge", "Hf", "Ge", "Hf", "Hf", "Ge", "Hf", "N", "N", "N", "N", "N", "N", "B", "B", "B", "B", "B", "N", "B", "B", "B", "N", "N", "N", "N", "B", "B", "N", "B", "B", "N", "N", "N", "B", "N", "B", "B", "B", "B", "N", "N", "B", "B", "N", "B", "N", "N", "B", "N", "N", "N", "B", "B", "N", "N", "N", "N", "N", "N", "B", "B", "B", "B", "B", "B", "N", "N", "N", "N", "N", "N", "B", "B", "B", "B", "B", "B", "N", "N", "N", "N", "N", "N", "B", "B", "B", "B", "B", "B", "N", "N", "N", "N", "N", "N", "B", "B", "B", "B", "B", "B", "N", "N", "N", "N", "N", "N", "B", "B", "B", "B", "B", "B", "N", "N", "N", "N", "N", "N", "B", "B", "B", "B", "B", "B", "B", "B", "B", "N", "N", "N", "B", "B", "N", "B", "N", "N", "N", "N", "B", "B", "B", "N", "N", "N", "N", "B", "B", "B", "B", "B", "N", "B", "B", "N", "N", "B", "N", "B", "N", "N", "N", "B", "B", "B", "N", "N", "N", "B", "N", "B", "B", "N", "B", "B", "B", "B", "B", "N", "N", "N", "N", "N", "N", "Hf", "Ge", "Hf", "Hf", "Ge", "Hf", "Ge", "Hf", "Hf", "Ge", "Hf", "Ge", "Hf", "Hf", "Ge", "Hf", "Ge", "Hf", "Hf", "Ge", "Hf", "Ge", "Hf", "Hf", "Ge", "Hf"], "cartesian_positions_angstrom": [[-5.22, 3.843, -12.346], [-1.112, 0.502, -12.214], [-0.199, 4.173, -11.774], [-3.749, 0.232, -11.585], [-2.873, 2.954, -11.382], [-2.191, 5.634, -10.715], [-5.677, 1.683, -10.271], [-4.838, 5.26, -10.077], [-0.794, 1.999, -9.94], [-7.58, 6.611, -9.091], [-6.305, 0.952, -8.323], [-1.339, 0.927, -8.353], [-3.865, 0.864, -8.345], [-6.396, 4.546, -8.307], [-3.833, 4.511, -8.259], [-1.25, 4.548, -8.245], [-5.137, 0.05, -8.265], [-5.11, 3.633, -8.282], [-0.007, 3.714, -8.219], [-2.596, 0.202, -8.163], [-2.532, 3.852, -8.067], [-2.553, 2.726, -7.067], [-6.395, 1.797, -7.079], [-1.258, 1.81, -7.064], [-3.854, 1.824, -7.083], [-7.663, 2.708, -7.052], [-5.116, 2.708, -7.046], [-2.556, 6.355, -7.045], [-5.122, 6.312, -7.01], [-3.846, 5.457, -7.018], [-6.39, 5.415, -6.978], [-7.654, 6.264, -6.948], [-1.255, 5.45, -6.974], [-7.656, -0.001, -5.768], [-1.274, 0.913, -5.767], [-6.388, 0.908, -5.763], [-3.834, 0.918, -5.763], [-5.116, 0.014, -5.748], [-3.827, 4.528, -5.74], [-2.557, 3.628, -5.716], [-2.555, 0.028, -5.741], [-5.107, 3.613, -5.742], [-7.666, 3.613, -5.732], [-6.379, 4.496, -5.727], [-1.29, 4.514, -5.716], [-1.276, 1.804, -4.478], [-6.388, 1.8, -4.48], [-5.11, 6.328, -4.47], [-3.836, 1.806, -4.475], [-2.558, 2.705, -4.474], [-5.107, 2.704, -4.474], [-3.835, 5.426, -4.466], [-2.555, 6.329, -4.475], [-0.001, 2.703, -4.472], [0.002, 6.327, -4.462], [-6.387, 5.421, -4.461], [-1.272, 5.426, -4.458], [-1.278, 4.517, -3.194], [-1.278, 0.903, -3.194], [-6.387, 4.517, -3.194], [-6.387, 0.903, -3.194], [-3.832, 4.517, -3.194], [-3.832, 0.903, -3.194], [0.0, 0.0, -3.194], [0.0, 3.613, -3.194], [-5.11, 0.0, -3.194], [-5.11, 3.613, -3.194], [-2.555, 0.0, -3.194], [-2.555, 3.613, -3.194], [0.0, 6.323, -1.916], [0.0, 2.71, -1.916], [-5.11, 6.323, -1.916], [-5.11, 2.71, -1.916], [-2.555, 6.323, -1.916], [-2.555, 2.71, -1.916], [-6.387, 1.807, -1.916], [-6.387, 5.42, -1.916], [-3.832, 1.807, -1.916], [-3.832, 5.42, -1.916], [-1.278, 1.807, -1.916], [-1.278, 5.42, -1.916], [-6.387, 0.903, -0.639], [-6.387, 4.517, -0.639], [-3.832, 0.903, -0.639], [-3.832, 4.517, -0.639], [-1.278, 0.903, -0.639], [-1.278, 4.517, -0.639], [-5.11, 3.613, -0.639], [-5.11, 7.227, -0.639], [-2.555, 3.613, -0.639], [-2.555, 7.227, -0.639], [0.0, 3.613, -0.639], [0.0, 7.227, -0.639], [-5.11, 2.71, 0.639], [-5.11, 6.323, 0.639], [-2.555, 2.71, 0.639], [-2.555, 6.323, 0.639], [-7.665, 2.71, 0.639], [-7.665, 6.323, 0.639], [-3.832, 5.42, 0.639], [-3.832, 1.807, 0.639], [-1.278, 5.42, 0.639], [-1.278, 1.807, 0.639], [-6.387, 5.42, 0.639], [-6.387, 1.807, 0.639], [-3.832, 4.517, 1.916], [-3.832, 0.903, 1.916], [-1.278, 4.517, 1.916], [-1.278, 0.903, 1.916], [-6.387, 4.517, 1.916], [-6.387, 0.903, 1.916], [-2.555, 0.0, 1.916], [-2.555, 3.613, 1.916], [0.0, 0.0, 1.916], [0.0, 3.613, 1.916], [-5.11, 0.0, 1.916], [-5.11, 3.613, 1.916], [-2.555, 6.323, 3.194], [-2.555, 2.71, 3.194], [0.0, 6.323, 3.194], [0.0, 2.71, 3.194], [-5.11, 6.323, 3.194], [-5.11, 2.71, 3.194], [-1.278, 1.807, 3.194], [-1.278, 5.42, 3.194], [-6.387, 1.807, 3.194], [-6.387, 5.42, 3.194], [-3.832, 1.807, 3.194], [-3.832, 5.42, 3.194], [-7.665, 3.624, 4.465], [-7.664, 0.002, 4.465], [-2.552, 0.001, 4.467], [-3.829, 0.905, 4.47], [-6.389, 0.907, 4.471], [-1.274, 0.907, 4.467], [-5.109, 3.614, 4.47], [-2.557, 3.613, 4.469], [-6.385, 4.52, 4.474], [-5.108, 0.004, 4.467], [-3.833, 4.516, 4.47], [-1.281, 4.521, 4.476], [-2.555, 2.718, 5.738], [-7.664, 2.729, 5.747], [-1.277, 1.819, 5.734], [-6.386, 1.822, 5.74], [-3.831, 1.812, 5.74], [-7.66, 6.323, 5.75], [-2.555, 6.322, 5.75], [-5.108, 2.719, 5.751], [-5.11, 6.324, 5.746], [-6.381, 5.426, 5.751], [-1.28, 5.425, 5.754], [-3.832, 5.418, 5.752], [-7.659, 0.016, 6.995], [-7.664, 3.648, 7.018], [-1.264, 0.899, 6.988], [-2.553, -0.001, 7.012], [-5.113, -0.003, 7.019], [-6.389, 0.918, 7.012], [-3.841, 0.88, 7.002], [-5.102, 3.63, 7.03], [-6.384, 4.536, 7.036], [-2.563, 3.611, 7.048], [-1.283, 4.53, 7.038], [-3.828, 4.524, 7.032], [-2.561, 2.647, 8.226], [-1.297, 1.832, 8.25], [-3.824, 1.798, 8.255], [-6.375, 1.841, 8.295], [-5.096, 2.691, 8.286], [-5.1, 6.319, 8.323], [-7.665, 2.743, 8.319], [-1.3, 5.419, 8.342], [-2.56, 6.318, 8.331], [-6.365, 5.437, 8.36], [-3.824, 5.404, 8.354], [-0.004, 6.334, 8.345], [-0.025, 0.236, 9.343], [-7.624, 3.816, 9.438], [-5.109, 0.019, 9.558], [-2.548, 0.099, 9.494], [-5.084, 3.66, 9.539], [-1.306, 0.933, 9.525], [-6.388, 0.894, 9.536], [-3.822, 0.931, 9.586], [-1.216, 4.54, 9.632], [-3.917, 4.561, 9.6], [-6.355, 4.476, 9.622], [-2.639, 2.995, 10.369], [-1.761, 5.607, 11.219], [-5.38, 1.64, 11.355], [-4.543, 5.293, 11.548], [-0.362, 2.013, 11.994], [-7.346, 6.56, 12.659], [-6.469, 3.838, 12.863], [-2.355, 0.553, 13.052], [-1.441, 4.107, 13.491], [-4.999, 0.222, 13.624], [-4.246, 2.898, 14.075], [-3.483, 5.552, 14.431], [-6.996, 1.733, 14.68], [-6.091, 5.3, 15.16], [-2.0, 1.965, 15.3], [-1.203, 6.523, 15.64], [-0.456, 3.863, 16.153], [-3.995, 0.501, 16.288], [-3.099, 4.114, 16.801], [-6.638, 0.25, 16.934], [-5.892, 2.909, 17.448], [-5.095, 5.578, 17.789], [-1.004, 1.686, 17.928], [-0.099, 5.346, 18.408], [-3.612, 1.937, 18.658], [-2.849, 6.51, 19.014]]}}], "notes_on_the_results": {"notes": ["the search could add or remove atoms at the chemical potentials given, as if from a reservoir, and the interface energy includes what that gained; had the two crystals been their only source, with pure elements left over, the same cells would give 3.71 J/m², or less if those elements reacted in turn"]}, "run_times": ["structure search with the learned potential PET-MAD, 2 runs (214 to 232 atoms): 723 to 750 s each on 16 vCPUs (Intel Xeon).", "r²SCAN relaxation in our DFT code, 2 runs (214 to 232 atoms): 383 to 836 s each on 16 vCPUs (AMD EPYC).", "r²SCAN single point in our DFT code (232 atoms): 1,137 s on 16 vCPUs (AMD EPYC).", "r²SCAN single point in our DFT code (214 atoms): 242 s on 16 vCPUs (Intel Xeon)."]}